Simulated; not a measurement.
{"formula": "In3Bi", "space_group": "I4/mmm", "property": "relaxed structure and formation energy", "method": {"name": "r²SCAN+rVV10", "program": "dft"}, "notes": ["A learned potential took the relaxation's first steps, and DFT finished it. No distortion of lower symmetry was looked for, except any that an order of spins or orbitals brings, so the crystal may be unstable against one.", "The values with spin–orbit coupling rest on a further run, with no atom moved. All the others leave it out.", "The hull is built from a list of measured and predicted phases of these elements, in the same method. Most of those were relaxed by a learned potential and then loosely by DFT, which in a few left the potential's cell as it was.", "Without spin–orbit coupling, which lowers free atoms of Tl, Pb, Bi and Po, the cohesive energy is too high.", "The states at the Fermi level are averaged over about 0.1 eV.", "A label such as In1 counts that element's sites, in the structure's order.", "The formation energy is relative to fcc In and rhombohedral Bi."], "caution": "Some of these results are doubtful; see the notes after them.", "values": {"formation_energy_eV_per_atom": 0.036, "energy_above_hull_meV_per_atom": 56, "cohesive_energy_eV_per_atom": 2.59, "band_gap_eV": 0.0, "states_at_fermi_level_per_eV_per_atom": 0.43, "unenhanced_sommerfeld_coefficient_mJ_per_K2_per_mol_of_atoms": 1.01, "density_g_per_cm3": 8.31, "volume_Å3_per_atom": 27.66, "magnetic_order": "none", "formation_energy_with_spin_orbit_eV_per_atom": 0.035, "band_gap_with_spin_orbit_eV": 0.0, "states_at_fermi_level_with_spin_orbit_per_eV_per_atom": 0.42, "dimensions_of_bonding": 3, "is_polar": false, "nearest_neighbours_Å": {"In–Bi": 3.36, "In–In": 3.36}, "neighbours": {"In1": "8 In at 3.36 Å and 4 Bi at 3.47 Å [cuboctahedron]", "In2": "8 In (4 at 3.36 and 4 at 3.47 Å) and 4 Bi at 3.36 Å [cuboctahedron]", "Bi": "12 In (8 at 3.36 and 4 at 3.47 Å) [cuboctahedron]"}, "lowest_mixture_of_other_formulas": [{"formula": "InBi", "space_group": "F-43m", "share_of_atoms": 0.5, "formation_energy_eV_per_atom": -0.04, "structure_is_from": "the Materials Project"}, {"formula": "In", "share_of_atoms": 0.5}], "energy_above_that_mixture_meV_per_atom": 56}, "structure": {"cell": {"a": 4.908, "c": 9.187}, "sites": [["In", "2a", 0, 0, 0], ["In", "4d", 0, 0.5, 0.25], ["Bi", "2b", 0, 0, 0.5]], "relaxed_in": "r²SCAN+rVV10", "before_relaxation": {"source": "a calculated one from the Alexandria database", "space_group": "I4/mmm", "cell": {"a": 4.913, "c": 9.615}, "sites": [["In", "2a", 0, 0, 0], ["In", "4d", 0, 0.5, 0.25], ["Bi", "2b", 0, 0, 0.5]]}}, "notes_on_the_results": {"notes": ["The InBi in the mixture lies 13 meV per atom below a measured form, which is in space group P4/nmm (COD 9008957).", "Another structure of this formula, one built by analogy with a form of Tl₃Bi, in space group P6_3/mmc, lies 4 meV per atom below the crystal, which counts as a tie, and has nearly the same volume.", "No moments survive from a start with parallel spins."], "on_the_method": {"known_error": "On compounds with a large volume per atom in our tests, it missed measured formation enthalpies by 0.06 eV per atom and volumes by 1.7% on average. Its competing phases and elements may have used any of our builds. Put on one zero, their energies agreed within 0.13 meV per atom in nine of ten, but about one magnetic run in fifty ended in another state."}}, "run_times": {"relaxation_and_ground_state": ["The learned potential PET-MAD, first guess at the structure, which DFT may not use (4 atoms): 13 s on 4 vCPUs (AMD EPYC).", "r²SCAN+rVV10 single point, 3 runs (4 atoms): from 5 s (75 k-points, spin-polarised) to 10 s (288 k-points, spin-polarised, light settings) on 4 vCPUs (AMD EPYC), summing to 20 s.", "r²SCAN+rVV10 relaxation (4 atoms, 400 k-points, 8 steps): 16 s on 4 vCPUs (AMD EPYC).", "r²SCAN+rVV10 relaxation (4 atoms, 2,025 k-points, 13 steps): 27 s on 16 vCPUs (AMD EPYC).", "r²SCAN+rVV10 single point with band energies (4 atoms, 432 k-points, bands at 199 k-points): 15 s on 4 vCPUs (AMD EPYC).", "r²SCAN+rVV10 single point with density of states (4 atoms, 12×12×12 k-mesh): 20 s on 4 vCPUs (AMD EPYC).", "r²SCAN+rVV10+SOC single point with density of states (4 atoms, 12×12×12 k-mesh): 16 s on 16 vCPUs (AMD EPYC).", "Together these used 17 vCPU-minutes."]}}